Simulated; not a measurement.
{"title": "SiH₂Cl* → SiH₂* + Cl*, at the two atoms of one dimer (Si–SiH₂Cl and Si–Cl) on Si(001)-2×1, with one C atom just under the site", "sort": "decomposition of an adsorbed fragment", "process": "epitaxy on Si from the vapour, or its doping, pretreatment or contamination", "equation": "SiH₂Cl* → SiH₂* + Cl*", "surface": "Si(001)-2×1, with one C atom just under the site: rows of dimers, eight to a cell. It is clean but for the reacting site. The site is the two atoms of one dimer (Si and Si), of which the first bears SiH₂Cl and the second Cl. In the equation, * marks a group on the surface.", "series": [{"series": "decomposition of an adsorbed fragment, as a guest atom changes (reaction: SiH₂Cl* → SiH₂* + Cl*; crystal: Si; face: (001)-2×1; cover of the other sites: none; other atom's group: Cl; at the two atoms of one dimer (Si–SiH₂Cl and Si–Cl))", "what_changes": "a guest atom", "here": "with one C atom just under the site"}, {"series": "decomposition of an adsorbed fragment, as the reaction changes (crystal: Si; face: (001)-2×1; cover of the other sites: none; other atom's group: Cl; a guest atom: with one C atom just under the site; at the two atoms of one dimer (Si–SiH₂Cl and Si–Cl))", "what_changes": "the reaction", "here": "SiH₂Cl* → SiH₂* + Cl*"}], "method": {"slab": "The slab has 7 atomic layers, and was built at the bulk's r²SCAN+rVV10 lattice constants. Its lowest two layers are held, as is the underside's ending of H. The top's reconstruction and cover were chosen, and weren't tested against others. For this record DFT relaxed all but the 64 held atoms of the slab's 149 (Si₁₁₂CH₃₄Cl₂), in a periodic cell of 15.37 by 15.37 Å at 90° (2.36 nm²) that is 25 Å high.", "dft": "Plane-wave PAW DFT in our DFT code, with a cutoff of 510 eV (around which the plane waves fade out), the single k-point (0.25, 0.25), Gaussian smearing of 0.02 eV and a dipole correction. Structures were converged on r²SCAN+rVV10's own forces, to 0.03 eV/Å unless a doubt says otherwise, by our optimiser, in which a learned potential only chooses the next point. Each energy is then a single point with a search for lower electronic states, magnetic ones included. The values in HSE06-D3(BJ), rev-vdW-DF2 and RPBE are such single points on r²SCAN+rVV10's structures, and not those methods' own minima or saddles. RPBE has no dispersion term, so can put a state that dispersion binds, as it does a large adsorbed molecule, far too high.", "search": "Paths were searched with the potential PET-MAD (PET-MAD-S 1.6, learned from r²SCAN without spin), with D3(BJ) added. From 13 choices of reacting atoms it relaxed 106 poses with the bonds half made, tried to climb from 17 of them to saddles, and drove the bonds from 10 other starts, and found 4 paths, repeats included. The choices were of these sorts: the group's Cl moves to a surface Si atom that is two bonds from its site, and its Si atom bonds to a surface Si atom that is bonded to its site; the group's Cl moves to a surface Si atom that is two bonds from its site, and its Si atom bonds to a surface Si atom that is two bonds from its site; the group's Cl moves to a surface Si atom that is two bonds from its site, and its Si atom bonds to a surface Si atom that is three or more bonds from its site; the group's Cl moves to a surface Si atom that is three or more bonds from its site, and its Si atom bonds to a surface Si atom that is bonded to its site; the group's Cl moves to a surface Si atom that is three or more bonds from its site, and its Si atom bonds to a surface Si atom that is two bonds from its site; the group's Cl moves to a surface Si atom that is three or more bonds from its site, and its Si atom bonds to a surface Si atom that is three or more bonds from its site. One of the lowest paths was then tried in DFT. Each saddle has a negative curvature in DFT, and was followed down on both sides. A lower path, or another reaction altogether, may exist.", "zero_point_terms": "They are harmonic, from the vibrations of 14 atoms at and around the reacting bonds, with all the others held. Each is for r²SCAN+rVV10's own states, and needn't suit a method whose value is between others.", "warnings": "The optimiser's points go through the program's interface for dynamics, which can warn of a trajectory's energy whenever the search jumps to an unrelated structure. A real change of electronic state at a given structure shows against its single point, and is then listed as a doubt."}, "known_errors": ["This sort of step missed our check against measurements. Against a barrier that we estimated from the measured lifetime of SiH₃ on Si(001) and an assumed prefactor, with zero-point terms added and the lowest of our mechanisms, r²SCAN+rVV10 was 0.34 eV too low (36% of its size). On the same structures the error was 0.34 eV (37%) in HSE06-D3(BJ), 0.53 eV (56%) in rev-vdW-DF2, 0.40 eV (43%) in RPBE.", "In 94 random steps of this kind, a second search with two to four times the tries found a path more than 0.1 eV lower, or one with no barrier, in 6, where barriers averaged 1.0 eV. Six slower ones hadn't ended, and neither search can find a mechanism that wasn't among its routes.", "On our structures, mostly of non-metals, VASP's single points repeated 133 of r²SCAN+rVV10's barriers to 0.008 eV on average (1% of their mean size), and 159 reaction energies to 0.012 eV (1%). A finer k-mesh moved such values by under 0.01 eV on average (under 1%), and by 0.17 eV at most.", "Energies are electronic ones, extrapolated to no smearing, with no zero-point, thermal or entropy terms and no spin–orbit coupling. They hold for this slab and coverage, and the slab's size wasn't varied for this case."], "doubts": ["Some of these results are doubtful; see the notes after them."], "reacting_bonds": {"site_and_mechanism": "the group's Cl moves to a surface Si atom that is two bonds from its site, and its Si atom bonds to a surface Si atom that is two bonds from its site", "bonds_to_form": ["Cl147–Si7", "Si146–Si15"], "bonds_to_break": ["Si146–Cl147"]}, "outcome": "Two saddles were found on the path.", "values": [{"quantity": "barrier", "definition": "The energy of saddle 1 less that of the surface before the step. It's the path's largest rise from a minimum to a later saddle.", "eV": {"r²SCAN+rVV10": 0.9, "HSE06-D3(BJ)": 0.91, "rev-vdW-DF2": 0.84, "RPBE": 0.94}, "agreement": "The slab's 3 methods with dispersion span 0.07 eV, or 8% of r²SCAN+rVV10's value.", "zero_point_term_to_add_eV": {"r²SCAN+rVV10": -0.05}}, {"quantity": "reverse barrier", "definition": "The energy of saddle 1 less that of the path's end. It's the largest such rise on the way back from the path's end.", "eV": {"r²SCAN+rVV10": 0.91, "HSE06-D3(BJ)": 0.77, "rev-vdW-DF2": 0.55, "RPBE": 0.73}, "agreement": "The slab's 3 methods with dispersion span 0.36 eV, or 40% of r²SCAN+rVV10's value.", "zero_point_term_to_add_eV": {"r²SCAN+rVV10": -0.03}}, {"quantity": "reaction energy", "definition": "The energy of the path's end less that of the surface before the step. It's negative where the step releases energy. The product is the minimum in which this path ends, relaxed again from a start with unpaired spins, and may not be the lowest.", "eV": {"r²SCAN+rVV10": 0.0, "HSE06-D3(BJ)": 0.14, "rev-vdW-DF2": 0.29, "RPBE": 0.21}, "agreement": "The slab's 3 methods with dispersion span 0.29 eV.", "zero_point_term_to_add_eV": {"r²SCAN+rVV10": -0.02}}, {"quantity": "reaction energy to the lowest product found", "definition": "The same equation's energy, to the lowest product of a separate search over sites and conformers, which was built by rule and relaxed by DFT. No path to that product was calculated. This case's series take this value. Its route or site, before it relaxed: the group's Si atom bridges to a Si atom of the next dimer along the row, and what it loses takes that dimer's other atom. In it Si7 is bonded to C23, Si146, Si8 and Si19; Si8 is bonded to Cl147, Si24, Si20 and Si7; Si146 is bonded to H148, H149, Si11 and Si7; Cl147 is bonded to Si8.", "eV": {"r²SCAN+rVV10": -1.17, "HSE06-D3(BJ)": -1.11, "rev-vdW-DF2": -1.01, "RPBE": -1.11}, "agreement": "The slab's 3 methods with dispersion agree on the sign, and span 0.16 eV, or 14% of r²SCAN+rVV10's value. RPBE, without dispersion, has the same sign as r²SCAN+rVV10."}], "rate_constants": {"about": "log₁₀ of rates in s⁻¹ over one saddle at one site, by harmonic transition-state theory. Each takes its method's energies, and r²SCAN+rVV10's quantum vibrations of the atoms that the zero-point terms cover, with those under 50 cm⁻¹ raised to that. The spread is that of the methods with dispersion. It isn't the whole error, since tunnelling, other paths, anharmonic motion and the other atoms' entropy are left out. None is given where a barrier is too low for the theory, or from a molecule that the method binds by under 3kT. They haven't been checked against measurements, and aren't rates of growth or etching.", "tables": [{"of": "From the surface before the step over saddle 1.", "rates": [{"celsius": 400, "log10_per_second": {"r²SCAN+rVV10": 6.4, "HSE06-D3(BJ)": 6.4, "rev-vdW-DF2": 6.9, "RPBE": 6.2}, "spread_in_decades": 0.5}, {"celsius": 600, "log10_per_second": {"r²SCAN+rVV10": 8.0, "HSE06-D3(BJ)": 7.9, "rev-vdW-DF2": 8.3, "RPBE": 7.7}, "spread_in_decades": 0.4}, {"celsius": 800, "log10_per_second": {"r²SCAN+rVV10": 8.9, "HSE06-D3(BJ)": 8.9, "rev-vdW-DF2": 9.2, "RPBE": 8.7}, "spread_in_decades": 0.3}, {"celsius": 1000, "log10_per_second": {"r²SCAN+rVV10": 9.6, "HSE06-D3(BJ)": 9.6, "rev-vdW-DF2": 9.8, "RPBE": 9.4}, "spread_in_decades": 0.2}]}, {"of": "Backwards from the path's end over saddle 1.", "rates": [{"celsius": 400, "log10_per_second": {"r²SCAN+rVV10": 6.4, "HSE06-D3(BJ)": 7.5, "rev-vdW-DF2": 9.1, "RPBE": 7.7}, "spread_in_decades": 2.7}, {"celsius": 600, "log10_per_second": {"r²SCAN+rVV10": 8.0, "HSE06-D3(BJ)": 8.8, "rev-vdW-DF2": 10.1, "RPBE": 9.0}, "spread_in_decades": 2.1}, {"celsius": 800, "log10_per_second": {"r²SCAN+rVV10": 9.0, "HSE06-D3(BJ)": 9.6, "rev-vdW-DF2": 10.6, "RPBE": 9.8}, "spread_in_decades": 1.6}, {"celsius": 1000, "log10_per_second": {"r²SCAN+rVV10": 9.6, "HSE06-D3(BJ)": 10.2, "rev-vdW-DF2": 11.1, "RPBE": 10.3}, "spread_in_decades": 1.5}]}]}, "notes": ["HSE06-D3(BJ)'s values are less sure, since the program warned of the surface before the step, saddle 1, saddle 2 and the path's end (dispersion reference change)."], "states": {"about": "All of these are r²SCAN+rVV10's, unless a key names another method. An atom's number is its place in the cell, and a bonded neighbour is any atom within about 1.3 times the sum of the covalent radii, which at a saddle can be a mere contact. Energies count from the surface before the step, with any arriving gas far away. An imaginary wavenumber is from DFT's curvature along a direction that the optimiser's model gave, so its size is a lower limit. Stiff vibrations are the harmonic ones above 1300 cm⁻¹, of the atoms around the reacting bonds alone. Bader's charges are left out where their basins were doubtful, and on a slab with covalent bonds between like atoms, where their signs can mislead. Löwdin's are on another scale, and are too positive by the electrons that their orbitals miss, as their mean shows. Atoms' moments are Hirshfeld's. A slab's gap and edges are those of the whole thin slab at its k-points, surface states and underside included, so they aren't the material's own. Those points omit Γ, so they can overstate even the slab's gap, and serve only to compare states. The dipole is the whole cell's, and is positive where its positive end is on top.", "in_order": [{"state": "the surface before the step", "is": "a minimum", "energy_eV": 0.0, "lengths_Å": {"Cl147–Si7": 2.46, "Si146–Si15": 5.33, "Si146–Cl147": 2.16}, "stiff_vibrations_per_cm": [2211, 2253], "bonded_neighbours_Å": {"Si7": "C23 1.95, Si19 2.40, Si8 2.41, Cl147 2.46", "Si15": "Si16 2.31, Si27 2.38, Si31 2.38", "Si146": "H148 1.48, H149 1.48, Cl147 2.16, Si11 2.34", "Cl147": "Si146 2.16, Si7 2.46"}, "loewdin_charges_e": {"Si7": 0.5, "Si15": 0.21, "Si146": 0.59, "Cl147": -0.09, "mean of all atoms": 0.04}, "gap_eV": {"r²SCAN+rVV10": 0.58, "HSE06-D3(BJ)": 0.95}, "band_edges_from_the_vacuum_eV": {"r²SCAN+rVV10": {"highest_filled": -5.18, "lowest_empty": -4.6}, "HSE06-D3(BJ)": {"highest_filled": -5.36, "lowest_empty": -4.41}}, "dipole_e_Å": -0.17}, {"state": "the path's start", "is": "a minimum", "energy_eV": 0.01, "lengths_Å": {"Cl147–Si7": 2.44, "Si146–Si15": 5.01, "Si146–Cl147": 2.16}}, {"state": "saddle 1", "is": "a saddle", "energy_eV": 0.9, "lengths_Å": {"Cl147–Si7": 2.14, "Si146–Si15": 4.05, "Si146–Cl147": 3.17}, "angles_deg": {"Si146–Cl147–Si7": 99, "Cl147–Si146–Si15": 159}, "imaginary_wavenumber_per_cm": 121, "stiff_vibrations_per_cm": [2198, 2247], "bonded_neighbours_Å": {"Si7": "C23 1.98, Cl147 2.14, Si19 2.42, Si8 2.46", "Si15": "Si16 2.29, Si27 2.43, Si31 2.43", "Si146": "H148 1.48, H149 1.48, Si11 2.23", "Cl147": "Si7 2.14"}, "loewdin_charges_e": {"Si7": 0.55, "Si15": -0.14, "Si146": 0.53, "Cl147": -0.23, "mean of all atoms": 0.04}, "gap_eV": {"r²SCAN+rVV10": 0.46, "HSE06-D3(BJ)": 0.8}, "dipole_e_Å": -0.27}, {"state": "intermediate 1", "is": "a minimum", "energy_eV": 0.66, "lengths_Å": {"Cl147–Si7": 2.11, "Si146–Si15": 3.54, "Si146–Cl147": 4.04}, "other_bonds_since_the_reactants": "Si27–Si146 formed, and Si11–Si27 parted"}, {"state": "saddle 2", "is": "a saddle", "energy_eV": 0.78, "lengths_Å": {"Cl147–Si7": 2.1, "Si146–Si15": 3.06, "Si146–Cl147": 4.22}, "angles_deg": {"Si146–Cl147–Si7": 93, "Cl147–Si146–Si15": 163}, "imaginary_wavenumber_per_cm": 103, "stiff_vibrations_per_cm": [2202, 2248], "bonded_neighbours_Å": {"Si7": "C23 1.99, Cl147 2.10, Si19 2.41, Si8 2.46", "Si15": "Si16 2.31, Si31 2.44, Si27 2.47", "Si146": "H148 1.48, H149 1.48, Si11 2.24, Si27 2.55", "Cl147": "Si7 2.10"}, "loewdin_charges_e": {"Si7": 0.57, "Si15": -0.12, "Si146": 0.46, "Cl147": -0.25, "mean of all atoms": 0.04}, "gap_eV": {"r²SCAN+rVV10": 0.43, "HSE06-D3(BJ)": 0.74}, "dipole_e_Å": -0.36, "other_bonds_since_the_reactants": "Si27–Si146 formed"}, {"state": "the path's end", "is": "a minimum", "energy_eV": 0.0, "lengths_Å": {"Cl147–Si7": 2.08, "Si146–Si15": 2.47, "Si146–Cl147": 4.66}, "stiff_vibrations_per_cm": [2139, 2169], "bonded_neighbours_Å": {"Si7": "C23 1.96, Cl147 2.08, Si8 2.43, Si19 2.43", "Si15": "Si27 2.36, Si16 2.40, Si146 2.47, Si31 2.51", "Si146": "H148 1.49, H149 1.50, Si11 2.45, Si15 2.47", "Cl147": "Si7 2.08"}, "loewdin_charges_e": {"Si7": 0.61, "Si15": -0.01, "Si146": 0.34, "Cl147": -0.23, "mean of all atoms": 0.04}, "moments_muB": {"cell": 0.0, "Si16": -0.58, "Si8": 0.57}, "gap_eV": {"r²SCAN+rVV10": 0.6, "HSE06-D3(BJ)": 0.96}, "dipole_e_Å": -0.34}]}, "structures": {"about": "Positions in Å of the reacting groups and the atoms that hold them, with the vacuum along +z. The slab is periodic in its plane, so two bonded atoms may be printed a cell apart. The minima and saddles are r²SCAN+rVV10's.", "the path's start": "Si7 8.44 4.15 14.41; Si8 10.71 3.97 15.23; Si11 8.26 7.34 14.55; Si15 8.22 11.46 15.16; Si16 10.41 11.51 14.53; Si19 7.74 1.96 13.74; C23 7.90 5.75 13.45; Si27 7.76 9.56 13.73; Si31 7.78 13.46 13.85; Si146 7.20 6.76 16.55; Cl147 7.16 4.60 16.43; H148 7.86 7.03 17.84; H149 5.75 7.08 16.64", "saddle 1": "Si7 8.33 4.20 14.58; Si8 10.68 3.98 15.25; Si11 8.38 7.31 14.41; Si15 8.23 11.51 15.20; Si16 10.42 11.53 14.53; Si19 7.75 2.00 13.74; C23 7.91 5.74 13.41; Si27 7.73 9.62 13.75; Si31 7.78 13.48 13.84; Si146 7.06 7.75 16.15; Cl147 7.13 4.58 16.31; H148 7.47 8.60 17.29; H149 5.59 7.61 16.08", "saddle 2": "Si7 8.30 4.17 14.61; Si8 10.67 3.97 15.22; Si11 8.34 7.29 14.51; Si15 8.20 11.52 15.17; Si16 10.43 11.51 14.53; Si19 7.74 2.00 13.73; C23 7.88 5.74 13.47; Si27 7.79 9.63 13.64; Si31 7.76 13.50 13.82; Si146 7.36 8.68 15.97; Cl147 7.15 4.49 16.33; H148 8.13 9.10 17.17; H149 5.90 8.89 16.09", "the path's end": "Si7 8.21 4.23 14.65; Si8 10.61 3.95 14.90; Si11 8.27 7.58 14.56; Si15 8.31 11.15 14.99; Si16 10.69 11.39 14.95; Si19 7.72 2.01 13.78; C23 7.85 5.83 13.59; Si27 7.84 9.54 13.33; Si31 7.72 13.35 13.94; Si146 7.50 9.18 16.25; Cl147 7.29 4.53 16.49; H148 7.81 9.02 17.70; H149 6.02 9.28 16.11"}, "notes_on_the_results": {"doubts": ["A further relaxation, which began with an unpaired electron on each lone dangling bond, lowered the path's end by 0.32 eV in r²SCAN+rVV10, and the values use that form. The way to it wasn't calculated, and any other state with two such bonds may be too high by about as much.", "The program warned of the lowest product in HSE06-D3(BJ) (dispersion reference change).", "By intermediate 1, Si11–Si27 parted too. The equation doesn't show that, and the energies include it."]}, "run_times": ["relaxations with the learned potential PET-MAD and D3(BJ) (149 atoms): 93 s on 8 vCPUs (AMD EPYC).", "r²SCAN+rVV10 relaxation in our DFT code, with the learned potential PET-MAD choosing the steps, 13 runs (149 to 151 atoms): 71 to 936 s each on 16 vCPUs (AMD EPYC, Intel Xeon).", "r²SCAN+rVV10 single point in our DFT code, with a search for lower electronic states, 28 runs (149 atoms): 141 to 3,184 s each on 16 vCPUs (AMD EPYC, AMD EPYC 9755, Intel Xeon).", "search for the step's paths with the learned potential PET-MAD and D3(BJ) (149 atoms): 2,851 s on 16 vCPUs (AMD EPYC).", "r²SCAN+rVV10 search for saddles and their ends in our DFT code, with the learned potential PET-MAD choosing the steps, 3 runs (149 atoms): 856 to 6,412 s each on 16 vCPUs (AMD EPYC, Intel Xeon).", "rev-vdW-DF2 single point in our DFT code, with a search for lower electronic states, 2 runs (149 atoms): 86 to 107 s each on 16 vCPUs (Intel Xeon).", "RPBE single point in our DFT code, with a search for lower electronic states, 2 runs (149 atoms): 53 to 134 s each on 16 vCPUs (AMD EPYC, Intel Xeon).", "HSE06-D3(BJ) single point in our DFT code, with a search for lower electronic states (149 atoms): 29 s on one H200.", "rev-vdW-DF2 single points on 3 structures in our DFT code, with a search for lower electronic states, 2 runs (149 atoms): 1,021 to 1,135 s each on 16 vCPUs (Intel Xeon).", "RPBE single points on 3 structures in our DFT code, with a search for lower electronic states, 2 runs (149 atoms): 239 to 698 s each on 16 vCPUs (AMD EPYC, AMD EPYC 9755).", "HSE06-D3(BJ) single points on 3 structures in our DFT code, with a search for lower electronic states (149 atoms): 5,258 s on 16 vCPUs (Intel Xeon).", "r²SCAN+rVV10 force constants by finite differences in our DFT code, 7 runs (149 atoms): 816 to 7,589 s each on 16 vCPUs (AMD EPYC, AMD EPYC 9755, Intel Xeon).", "HSE06-D3(BJ) single points on 3 structures in our DFT code, with a search for lower electronic states (149 atoms): 69 s on one H100.", "search for the lowest product with the learned potential PET-MAD and D3(BJ) (149 atoms): 452 s on 16 vCPUs (AMD EPYC).", "HSE06-D3(BJ) single point in our DFT code, with a search for lower electronic states (149 atoms): 1,677 s on 16 vCPUs (Intel Xeon)."]}